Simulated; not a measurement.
{"formula": "As2Se3", "space_group": "P2_1/c", "property": "a dopant's or impurity's charge states, levels and formation energy", "of": {"defect": "Ba on As's site", "site": ["As", "4e", 0.3747, 0.1973, 0.7645]}, "series": ["Guests on As's site in As2Se3 (P2_1/c)", "Ba on As's site in different crystals"], "results": {"r²SCAN+rVV10": {"method": {"name": "r²SCAN+rVV10 supercell at one k-point, searched from several starting structures in PBEsol, corrected for its size, and set against HSE06's band edges, with the energies of the states that are stable or nearly so from a larger supercell of 120 atoms at four k-points", "program": "VASP 6.6.1 for the supercells and the alignment of the band edges, and our DFT code for the host's permittivities, gap in HSE06 and competing phases, with our own scripts for the search, the relaxations and the size correction", "known_error": "As it's run here, 23 levels of single acceptors were 0.20 eV from measured ones on average, or 48% of their mean depth, and mostly too deep. It gave no value for 1 more, which may be the harder ones. The tests of the method as it's run here weren't blind: the calculation, and our rules for which values count, were refined after results on those cases had been seen, though nothing was fitted to them. With earlier builds and no larger supercell, a blind test missed our pass mark on 15 acceptors, whose depths were 0.20 eV from measured ones on average (75% of the mean depth), and mostly too large. Formation energies were checked only for 8 interstitial 3d metals in Si, and were 0.43 eV (16%) from measured ones on average, and mostly too low.", "formation_energies": "They are VASP's, all raised by 0.01 eV, which is our DFT code's difference from it on single points at a charge of −1, each with its own elements. That is because VASP's PAW files here are lighter."}, "values": {"host_band_gap_in_HSE06_eV": 2.0, "stable_charges": [1, -1], "transition_levels": [{"charges": "+1/-1", "above_valence_band_eV": 0.84, "below_conduction_band_eV": 1.15}], "formation_energy_with_fermi_level_at_valence_band_top_eV": {"+1": 0.77, "0": 1.89, "-1": 2.45}, "formation_energy_with_fermi_level_in_mid_gap_eV": 1.46, "growth_for_these_energies": {"favours_the_defect": "most", "chemical_potentials_from_elements_at_0_K_eV": {"Ba": -5.14, "As": -0.34}, "in_equilibrium_with": ["elemental Se", "solid Ba₂As₂Se₅ from the Materials Project"]}, "capture_of_a_carrier": {"check_of_the_relaxation_energy": {"method": "r²SCAN+rVV10 in VASP, on its own structures, corrected for each cell's size", "in_the_first_supercell_at_one_k_point_eV": 0.74, "in_120_atoms_with_four_k_points_eV": 0.74}, "charge_before": 0, "captures": "electron", "zero_phonon_line_eV": 1.44, "relaxation_energy_eV": 0.74, "mean_phonon_energy_meV": 13, "huang_rhys_factor": 57.4, "classical_barrier_to_nonradiative_capture_eV": 0.16, "emission_peak_if_radiative_eV": 0.69, "emission_width_at_300_K_eV": 0.47}}, "bader_charges": {"method": "Bader's partition of r²SCAN+rVV10's density in our DFT code, on VASP's structures and spins, in units of e. They are usually much smaller than formal charges.", "by_the_cell's_charge": {"+1": {"guest": 1.46, "atom_that_it_replaces": 0.55, "nearest_neighbours": [{"element": "As", "count": 1, "mean_charge": 0.43, "in_the_perfect_crystal": 0.53}, {"element": "Se", "count": 8, "mean_charge": -0.45, "in_the_perfect_crystal": -0.36}]}, "−1": {"guest": 1.4, "atom_that_it_replaces": 0.55, "nearest_neighbours": [{"element": "As", "count": 1, "mean_charge": 0.4, "in_the_perfect_crystal": 0.53}, {"element": "Se", "count": 8, "mean_charge": -0.52, "in_the_perfect_crystal": -0.36}]}}}, "second_code": {"method": "Our DFT code repeated the stable states in r²SCAN+rVV10 as single points on VASP's structures and spins, with its own PAW files and its own energies of the elements. It then searched each for a lower electronic state, with the spin free and the atoms held. The structures, the band edges, any change in a larger supercell and any hydrogen-like estimate are taken from the first calculation, so those aren't checked.", "levels_above_valence_band": {"(+1/−1)": {"VASP_eV": 0.84, "dft_eV": 0.85, "difference_as_percent_of_the_gap": 0.6}}, "formation_energy_from_the_elements_in_mid_gap": {"VASP_eV": -3.35, "dft_eV": -3.34, "difference_as_percent": 0.3}, "search_by_charge": {"+1": "It found no state more than 0.05 eV lower.", "−1": "It found no state more than 0.05 eV lower."}}, "g0w0": {"method": "Our DFT code ran G₀W₀ from r²SCAN, without spin–orbit coupling, on the host's own cell, with a k-mesh of 4×2×2, and on the defect's closed shells, with the supercell's 60 sites and one k-point. A closed shell's quasiparticle gives the level with the atoms held, and our own code corrects that for the cell's size, taking its charge as a point. VASP's energy of the relaxation that follows is added where an electron leaves, and subtracted where one arrives. A level that takes several electrons at once is the mean of its steps. These levels weren't converged in the cell's size or checked against measurements, and a d or f level can depend strongly on the functional from which G₀W₀ starts.", "host's_gap_eV": 2.13, "levels": {"(+1/−1)": {"r²SCAN+rVV10's_level_as_percent_of_HSE06's_gap": 42, "G₀W₀'s_level_above_its_valence_band_eV": 0.96, "as_percent_of_its_gap": 45, "steps": [{"from_charge": 1, "to_charge": 0, "G₀W₀'s_level_with_the_atoms_held_eV": 1.88, "r²SCAN+rVV10's_relaxation_energy_eV": 0.57, "change_in_a_larger_supercell_eV": 0.02}, {"from_charge": -1, "to_charge": 0, "G₀W₀'s_level_with_the_atoms_held_eV": 0.58, "r²SCAN+rVV10's_relaxation_energy_eV": 0.07, "change_in_a_larger_supercell_eV": -0.05}]}}}}, "HSE06": {"method": {"name": "HSE06 supercell at one k-point, with the atoms relaxed from where r²SCAN+rVV10 left them after a search in PBEsol, and corrected for its size, with r²SCAN+rVV10's changes of energy in a larger supercell of 120 atoms at four k-points", "program": "Our DFT code, after the semilocal runs in VASP 6.6.1, with our own scripts for the search, the relaxations and the size correction", "known_error": "As it's run here, 22 levels of single acceptors were 0.12 eV from measured ones on average, or 29% of their mean depth. It gave no value for 2 more, which may be the harder ones. The tests of the method as it's run here weren't blind: the calculation, and our rules for which values count, were refined after results on those cases had been seen, though nothing was fitted to them."}, "values": {"host_band_gap_eV": 2.04, "stable_charges": [1, -1], "transition_levels": [{"charges": "+1/-1", "above_valence_band_eV": 0.96, "below_conduction_band_eV": 1.08}]}, "second_code": {"method": "For a random sample, VASP repeated this study in HSE06 with its own PAW files, from the same structures of r²SCAN's, which it relaxed. It shares the host's gap, the step from the supercell's k-point to the valence-band top, the permittivity and r²SCAN's changes in a larger supercell. It tried only the spins that r²SCAN had, and made no search for a lower state.", "levels_above_valence_band": {"(+1/−1)": {"dft_eV": 0.96, "VASP_eV": 0.96, "difference_as_percent_of_the_gap": 0.2}}, "formation_energy_from_the_elements_in_mid_gap": {"dft_eV": -2.95, "VASP_eV": -2.98, "difference_as_percent": -0.9}}}, "DD-RSH-CAM": {"method": {"name": "DD-RSH-CAM supercell at one k-point, with the atoms relaxed from where r²SCAN+rVV10 left them after a search in PBEsol, and corrected for its size, with r²SCAN+rVV10's changes of energy in a larger supercell of 120 atoms at four k-points", "program": "Our DFT code, after the semilocal runs in VASP 6.6.1, with our own scripts for the search, the relaxations and the size correction", "known_error": "As it's run here, 20 levels of single acceptors were 0.53 eV from measured ones on average, or 122% of their mean depth, and mostly too deep. We count that as a miss. It gave no value for 4 more, which may be the harder ones. The tests of the method as it's run here weren't blind: the calculation, and our rules for which values count, were refined after results on those cases had been seen, though nothing was fitted to them."}, "values": {"host_band_gap_eV": 2.16, "stable_charges": [1, -1], "transition_levels": [{"charges": "+1/-1", "above_valence_band_eV": 1.02, "below_conduction_band_eV": 1.13}]}, "second_code": {"method": "For a random sample, VASP repeated this study in DD-RSH-CAM with its own PAW files, from the same structures of r²SCAN's, which it relaxed. It shares the host's gap, the step from the supercell's k-point to the valence-band top, the permittivity and r²SCAN's changes in a larger supercell. It tried only the spins that r²SCAN had, and made no search for a lower state.", "levels_above_valence_band": {"(+1/−1)": {"dft_eV": 1.02, "VASP_eV": 1.06, "difference_as_percent_of_the_gap": 1.7}}}}}, "agreement": "The functionals r²SCAN+rVV10, HSE06 and DD-RSH-CAM agree that this defect can turn positive (a donor level) or negative (an acceptor level), and that it is stable at a charge of +1 and −1. A level counts here however deep it is, and needn't dope the crystal. The one level that can be compared is (+1/−1): r²SCAN+rVV10, HSE06 and DD-RSH-CAM put it 42%, 47% and 47% of the way up their gaps, and differ by 5% of the gap. These results aren't independent: the hybrids start from r²SCAN+rVV10's structures and spins, or from each other's, and try no other charge, and r²SCAN+rVV10 takes HSE06's band edges.", "formation_energy_from_the_elements_in_mid_gap": {"about": "The guest comes from its element at 0 K, and any atom that it replaces returns to its own, so no compound limits their chemical potentials. The Fermi level is in the middle of HSE06's gap, and each method has its own lowest charge there. The elements have r²SCAN's structures and magnetic orders in each method, but for weak moments and moves worth under 0.05 eV, and any change that r²SCAN found in a larger supercell is added in each. Unless it's noted otherwise, the r²SCAN and rev-vdW-DF2 values are VASP's, shifted by our DFT code's difference from it on single points in r²SCAN. The HSE06 value comes from the same code and supercells as its levels, with no dispersion forces. The rev-vdW-DF2 value comes from single points in VASP on r²SCAN's structures and spins, at each charge within 0.5 eV of the lowest in r²SCAN. HSE06's and rev-vdW-DF2's formation energies haven't been checked against measurements.", "r²SCAN+rVV10": {"program": "VASP, shifted towards our DFT code", "charge": -1, "energy_eV": -3.34}, "HSE06": {"program": "our DFT code", "charge": -1, "energy_eV": -2.95, "by_charge_with_fermi_level_at_valence_band_top_eV": {"+1": -3.85, "−1": -1.94}}, "rev-vdW-DF2": {"program": "VASP, shifted towards our DFT code", "charge": -1, "energy_eV": -2.98}, "agreement": {"on_the_sign": "they agree", "spread_eV": 0.39, "spread_as_percent_of_the_mean_size": 13}}, "explaining_quantities": {"about": "These are for the first supercell, and the charges that came out stable, except those whose energy is only an estimate. Each functional relaxes from the last one's structure, and stops once it's predicted to gain under 8 meV more (16 in r²SCAN, after its first step), so distances may be a few hundredths of an Å off its own minimum, or still the last one's. One k-point can split bonds that should be equal, by as much as 6% for a soft centre in a narrow gap, and so a splitting of that size doesn't show a real distortion. A guest's move off its site may be false too. Orbitals are Kohn–Sham ones at the supercell's one k-point, which misses the band edges, and count from that functional's own valence-band top with no correction for the cell's charge, so they aren't transition levels. The nearest atoms needn't all be bonded.", "host_band_edges_on_r²SCAN+rVV10's_structure_with_the_mean_potentials_aligned": {"r²SCAN+rVV10": {"valence_band_top_eV": 0.0, "conduction_band_bottom_eV": 1.48}, "HSE06": {"valence_band_top_eV": -0.25, "conduction_band_bottom_eV": 1.75}}, "host_static_permittivity_in_r²SCAN_principal_values": [7.4, 12.0, 14.9], "r²SCAN+rVV10": {"moments_and_shares": "within VASP's atomic spheres", "nearest_atoms_of_the_replaced_atom_Å": {"Se": [2.41, 2.42, 2.44]}, "by_charge": {"+1": {"nearest_atoms_Å": {"Se": [3.2, 3.21, 3.22, 3.23, 3.36, 3.38, 3.66, 3.71], "As": [3.42]}, "guest_off_its_site_Å": 1.04, "largest_move_of_a_host_atom_Å": 1.28, "the_cell's_moment_μB": 0, "highest_filled_orbital": {"eV": 0.03, "percent_on_the_guest": 2}, "lowest_empty_orbital": {"eV": 1.51, "percent_on_the_guest": 0}}, "-1": {"nearest_atoms_Å": {"Se": [3.11, 3.18, 3.21, 3.22, 3.33, 3.36, 3.43, 3.6], "As": [3.35]}, "guest_off_its_site_Å": 0.89, "largest_move_of_a_host_atom_Å": 0.64, "the_cell's_moment_μB": 0, "highest_filled_orbital": {"eV": 0.27, "percent_on_the_guest": 1}, "lowest_empty_orbital": {"eV": 1.57, "percent_on_the_guest": 0}}}}, "HSE06": {"moments_and_shares": "Hirshfeld's and Voronoi's, in our DFT code", "nearest_atoms_of_the_replaced_atom_Å": {"Se": [2.4, 2.41, 2.43]}, "by_charge": {"+1": {"nearest_atoms_Å": {"Se": [3.17, 3.2, 3.21, 3.22, 3.34, 3.38, 3.64, 3.8], "As": [3.37]}, "guest_off_its_site_Å": 1.05, "largest_move_of_a_host_atom_Å": 1.3, "the_cell's_moment_μB": 0, "highest_filled_orbital": {"eV": 0.04, "percent_on_the_guest": 3}, "lowest_empty_orbital": {"eV": 2.09, "percent_on_the_guest": 1}}, "-1": {"nearest_atoms_Å": {"Se": [3.1, 3.15, 3.17, 3.2, 3.37, 3.4, 3.45, 3.64], "As": [3.37]}, "guest_off_its_site_Å": 0.83, "largest_move_of_a_host_atom_Å": 0.63, "the_cell's_moment_μB": 0, "highest_filled_orbital": {"eV": 0.3, "percent_on_the_guest": 2}, "lowest_empty_orbital": {"eV": 2.14, "percent_on_the_guest": 0}}}}, "DD-RSH-CAM": {"moments_and_shares": "Hirshfeld's and Voronoi's, in our DFT code", "nearest_atoms_of_the_replaced_atom_Å": {"Se": [2.4, 2.41, 2.43]}, "by_charge": {"+1": {"nearest_atoms_Å": {"Se": [3.17, 3.2, 3.21, 3.22, 3.33, 3.38, 3.64, 3.81], "As": [3.37]}, "guest_off_its_site_Å": 1.05, "largest_move_of_a_host_atom_Å": 1.31, "the_cell's_moment_μB": 0, "highest_filled_orbital": {"eV": 0.03, "percent_on_the_guest": 3}, "lowest_empty_orbital": {"eV": 2.23, "percent_on_the_guest": 1}}, "-1": {"nearest_atoms_Å": {"Se": [3.1, 3.15, 3.17, 3.2, 3.37, 3.4, 3.45, 3.64], "As": [3.37]}, "guest_off_its_site_Å": 0.83, "largest_move_of_a_host_atom_Å": 0.63, "the_cell's_moment_μB": 0, "highest_filled_orbital": {"eV": 0.3, "percent_on_the_guest": 2}, "lowest_empty_orbital": {"eV": 2.27, "percent_on_the_guest": 0}}}}}, "structure": {"host": {"relaxed_in": "r²SCAN+rVV10", "relaxed_by": "our DFT code", "cell": {"a": 4.322, "b": 9.996, "c": 12.807, "beta": 109.2}, "sites": [["As", "4e", 0.108, 0.1757, 0.4892], ["As", "4e", 0.3747, 0.1973, 0.7645], ["Se", "4e", 0.1281, 0.6193, 0.5974], ["Se", "4e", 0.3178, 0.0911, 0.3468], ["Se", "4e", 0.4401, 0.702, 0.3782]], "starting_structure": "a measured one from the Crystallography Open Database"}, "defect_in_r²SCAN+rVV10": {"supercell_vectors_Å": [[0.0, 9.996, 0.0], [0.104, 0.0, 12.094], [12.967, 0.0, 0.006]], "the_16_nearest_atoms_from_the_guest_by_charge_Å": {"+1": [["Se", -2.62, 0.4, 1.78], ["Se", 2.1, -2.0, -1.38], ["Se", 1.87, 1.89, -1.81], ["Se", 0.17, 3.0, 1.2], ["Se", 0.01, -3.09, 1.31], ["Se", -2.35, -1.92, -1.49], ["As", 0.42, 0.78, -3.3], ["Se", -2.55, 2.02, -1.69], ["Se", 2.63, 0.5, 2.58], ["As", -1.63, 2.4, 2.79], ["As", -4.11, 1.17, 0.01], ["As", -0.77, -2.85, -3.15], ["As", 1.47, -4.12, -0.41], ["As", 2.29, 2.87, 2.5], ["Se", -0.45, 1.03, 4.38], ["As", 4.55, 1.1, 0.02]], "-1": [["Se", 2.54, -0.19, 1.8], ["Se", -2.51, 0.1, 1.95], ["Se", 2.06, 1.79, -1.69], ["Se", 0.06, 2.9, 1.4], ["Se", 2.19, -2.24, -1.13], ["As", 0.73, 0.62, -3.21], ["Se", -2.24, -2.17, -1.26], ["Se", -2.45, 1.86, -1.51], ["Se", 0.12, -3.26, 1.53], ["As", -1.55, 2.16, 2.93], ["As", -3.97, 0.93, 0.19], ["As", -0.64, -3.04, -2.92], ["As", 2.68, 1.86, 2.83], ["Se", -0.24, 0.76, 4.5], ["As", 1.53, -4.36, -0.15], ["As", 4.74, 0.81, 0.18]]}}}, "notes": {"on all the methods": ["Charges from +1 to −1 were calculated, in a supercell of 60 atoms whose images lie 10.0 Å apart. There, at one mean-value k-point, away from Γ, VASP relaxed 54 defect structures with PBEsol, and then, with r²SCAN+rVV10, the best at each charge that the defect held. A relaxation stops, often at its first step in the second functional, once it is predicted to gain under 4 meV more in the first or 8 meV in the second (16 after its first step), and that gain is counted. One that runs out of steps may have up to 50 meV left. The size correction (after Kumagai and Oba) uses a static permittivity of 7.4 to 14.9 by axis. Of the structures in PBEsol, 28 began from random distortions on the reported site, at charges of +1, 0 and −1, and one of these came to no usable end. Where PBEsol left other forms near the best there, the lowest few were relaxed in r²SCAN+rVV10 too. That stage, with its finds carried to nearby charges, lowered the first supercell's own state by 0.19 eV at 0. Since the first supercell's size can decide between close structures, one more of them, at a charge of +1, was relaxed in r²SCAN+rVV10 in a larger one too. For the charge +1 such a structure lies 0.10 eV (5% of HSE06's gap) below the earlier choice there, and 0.05 eV below it in the first supercell. It takes that one's place in both cells. A structure that was replaced didn't go on to the hybrids, in which it could be the lower. Each of two sites of As had its own search through the charges. The numbers here are for the site As2, on which the defect costs least in r²SCAN+rVV10, to within 0.05 eV, at a charge of +1.", "The levels on the other site are only for information, and are from r²SCAN+rVV10's energies in the first supercell, counted from HSE06's valence-band top. On As1 it costs 0.08 eV less in mid-gap, and has (+1/−1) at 0.74 eV.", "This Ba has no valence electron left to give once the defect's charge is −1, so at +1 the further holes are on the host's atoms.", "Only the nearest neighbours are listed, so longer bonds may be left out.", "An element's sites are numbered in the order in which the structure lists them.", "Every value leaves out spin–orbit coupling, which in r²SCAN+rVV10 hardly changes the host's gap.", "The host was relaxed with its symmetry kept. On a coarser k-mesh that both codes took, VASP's gap with the supercell's PAW files differs from our DFT code's in HSE06 by −0.006 eV (−0.3%), and in DD-RSH-CAM by +0.011 eV (+0.5%).", "DD-RSH-CAM's share of exact exchange comes from the electronic permittivity in r²SCAN, and wasn't made self-consistent. Fitted to the screening in the random-phase approximation on r²SCAN's bands, its inverse range is 1.20 Å⁻¹.", "The search can still miss a lower structure. In 91 settled defects of a random sample, twelve further random starting structures at each charge that they held lowered the least energy at some Fermi level by over 0.1 eV in 11, in r²SCAN's first supercell. The median of those falls was 0.4 eV (17% of the gap), and the largest 1.9 eV. Counting unstable charges too, 27 of 424 states fell by over 0.1 eV. This record's values include no such further random structures.", "At a charge of 0, the stage with random starts replaced the search's earlier state, for a gain of under 0.5 eV. That earlier state didn't go on to any larger supercell or hybrid, where it could be the lower. ", "To scale any error here, 0.1 eV is 5% of this crystal's gap in HSE06. The tests and other runs of ours that the methods' notes cite mostly used earlier builds of the programs."], "on r²SCAN+rVV10": ["Aligned by the mean electrostatic potential, HSE06's valence-band top lies 0.25 eV below r²SCAN+rVV10's, and its conduction-band bottom 0.26 eV above r²SCAN+rVV10's, whose gap is 1.48 eV with the supercell's settings. Unless it is said below, a deep level stays put while those edges move, so its depth changes by that edge's shift.", "With r²SCAN+rVV10, VASP also relaxed the states that are stable or nearly so in a larger supercell, of 120 atoms whose images lie 15.7 Å apart, and corrected them likewise. That changed their energies by +0.01 eV at +1, +0.03 eV at 0 and −0.02 eV at −1. In that cell they and the perfect crystal were last relaxed with four k-points in place of one, which by itself changed their energies by up to 0.05 eV. The results include those changes, while the structures and the relaxation that follows a capture are the first cell's. Any other charge takes the change of the nearest one that was repeated, or of that one's earlier structure where the larger cell chose another. Counting from the valence-band top, and with the structures that the larger cell chose, the first cell alone gave (+1/−1) at 0.86 eV.", "The level (+1/−1) takes more than one electron at once (negative U), and there the charge 0 lies 0.28 eV higher.", "At a charge of −1, it has 8 Se at 3.11 to 3.60 Å and 1 As at 3.35 Å, where As had 5 Se at 2.41 to 3.54 Å and 1 As at 3.34 Å, and lies 0.9 Å off the site. At a charge of +1, it has 8 Se at 3.20 to 3.71 Å and 1 As at 3.42 Å, where As had 5 Se at 2.41 to 3.54 Å and 1 As at 3.34 Å, and lies 1.0 Å off the site, and one Se atom has moved 1.3 Å away from the defect's site, and two Se have formed a bond of 2.40 Å.", "At a charge of 0 the defect can capture an electron from the conduction-band bottom, which frees 1.44 eV. The atoms then move, by 10.4 amu^½ Å in mass-weighted distance, and give 0.74 eV to phonons, so the emission peaks at 0.69 eV. Of that relaxation, 0.05 eV is the correction for the cell's size, mostly for the ions' polarisation beyond it. The motion and its forces are only those within the cell. By the forces that set off that motion, the phonons' mean energy is 13 meV, and so the Huang–Rhys factor is 57. That makes the band 0.23 eV wide at half its height in the cold, and 0.47 eV at 300 K. The two states' parabolas cross 0.16 eV up, which is the classical barrier to capture without light. Any error in HSE06's gap passes into these energies. This capture is at the level (0/−1), 0.56 eV above the valence-band top and 1.44 eV below the conduction-band bottom. That isn't among the levels above, since the state at a charge of 0 misses being stable by 0.28 eV where it comes nearest. In that state, with one unpaired electron and 82% of the atoms' spin on two Se, it has 8 Se at 3.09 to 3.55 Å and 1 As at 3.28 Å, where As had 5 Se at 2.41 to 3.54 Å and 1 As at 3.34 Å, and lies 1.1 Å off the site. Stiff modes rule the phonons' mean energy, so the Huang–Rhys factor is a lower bound. In our tests of an earlier version of this method in GaN, emission peaks were 0.15 to 0.9 eV too low, or 4 to 26% of its gap.", "The chemical potentials rest on energies at 0 K in r²SCAN+rVV10, by our DFT code, of the elements, the host and any competing phases, each relaxed within its symmetry and searched for lower magnetic states in small cells. Those phases were picked from lists of known and predicted crystals by earlier calculations and learned potentials' estimates, so one may have been missed. Unmeasured cells that seem to be only the host with a little of the guest weren't counted."], "on HSE06": ["Our DFT code then relaxed the perfect cell and three of the defect's structures in HSE06, on the same lattice but without dispersion forces. The perfect cell's atoms moved by up to 0.03 Å, which gained 0.11 eV, and the defect's structures were given the same moves beforehand. The valence-band top and the gap of 2.04 eV are HSE06's by our DFT code for the crystal's own cell, whose atoms were relaxed likewise, but on a k-mesh and with its symmetry kept. That widened the gap by 0.04 eV.", "At each structure's end our DFT code searched for a lower electronic state, with the net spin free. The atoms were held in that search, so it can miss a state that is lower only once they have moved. For the states that count it found none more than 0.03 eV lower.", "With r²SCAN+rVV10, VASP also relaxed the states that are stable or nearly so in a larger supercell, of 120 atoms whose images lie 15.7 Å apart, and corrected them likewise. That changed their energies by +0.01 eV at +1, +0.03 eV at 0 and −0.02 eV at −1. In that cell they and the perfect crystal were last relaxed with four k-points in place of one, which by itself changed their energies by up to 0.05 eV. HSE06 wasn't run in that cell, and its energies at those charges are given the same changes. Any other charge takes the change of the nearest one that was repeated, or of that one's earlier structure where the larger cell chose another.", "As the Fermi level rises through the gap, the defect's charge goes from +1 to −1. (+1/−1) lies 0.96 eV above the valence-band top and 1.08 eV below the conduction-band bottom. It takes more than one electron at once (negative U), and there the charge 0 lies 0.31 eV higher.", "Counting from the valence-band top, the study from r²SCAN+rVV10's energies, in HSE06's gap of 2.00 eV on r²SCAN's structure, has (+1/−1) at 0.84 eV.", "At a charge of −1, it has 8 Se at 3.10 to 3.64 Å and 1 As at 3.37 Å, where As had 5 Se at 2.40 to 3.56 Å and 1 As at 3.35 Å, and lies 0.8 Å off the site. At a charge of +1, it has 8 Se at 3.17 to 3.80 Å and 1 As at 3.37 Å, where As had 5 Se at 2.40 to 3.56 Å and 1 As at 3.35 Å, and lies 1.0 Å off the site, and one Se atom has moved 1.3 Å away from the defect's site, and two Se have formed a bond of 2.36 Å.", "The defect's own relaxation in HSE06 gained 0.03 eV at +1, 0.03 eV at 0 and 0.02 eV at −1.", "The following capture's numbers are only for information, and aren't settled, since one of its two states isn't counted as stable. At a charge of 0 the defect can capture an electron from the conduction-band bottom, which frees 1.39 eV. The atoms then move, by 11.0 amu^½ Å in mass-weighted distance, and give 0.92 eV to phonons, so the emission peaks at 0.47 eV. Of that relaxation, 0.06 eV is the correction for the cell's size, mostly for the ions' polarisation beyond it. The motion and its forces are only those within the cell. By the forces that set off that motion, the phonons' mean energy is 14 meV, and so the Huang–Rhys factor is 64. That makes the band 0.27 eV wide at half its height in the cold, and 0.52 eV at 300 K. The two states' parabolas cross 0.06 eV up, which is the classical barrier to capture without light. Any error in HSE06's gap passes into these energies. This capture is at the level (0/−1), 0.65 eV above the valence-band top and 1.39 eV below the conduction-band bottom. That isn't among the levels above, since the state at a charge of 0 misses being stable by 0.31 eV where it comes nearest. In that state, with one unpaired electron and 80% of the atoms' spin on two Se, it has 8 Se at 3.10 to 3.59 Å and 1 As at 3.29 Å, where As had 4 Se at 2.40 to 3.30 Å and 1 As at 3.35 Å, and lies 1.1 Å off the site."], "on DD-RSH-CAM": ["Our DFT code then relaxed the perfect cell and three of the defect's structures in DD-RSH-CAM, on the same lattice but without dispersion forces. The perfect cell's atoms moved by up to 0.03 Å, which gained 0.12 eV, and the defect's structures were given the same moves beforehand. The valence-band top and the gap of 2.16 eV are DD-RSH-CAM's by our DFT code for the crystal's own cell, whose atoms were relaxed likewise, but on a k-mesh and with its symmetry kept. That widened the gap by 0.04 eV. DD-RSH-CAM's share of exact exchange falls from 100% at short range to 11% at long range, which is the inverse of the crystal's electronic permittivity, and is half way between at 0.4 Å.", "At each structure's end our DFT code searched for a lower electronic state, with the net spin free. The atoms were held in that search, so it can miss a state that is lower only once they have moved. For the states that count it found none more than 0.03 eV lower.", "With r²SCAN+rVV10, VASP also relaxed the states that are stable or nearly so in a larger supercell, of 120 atoms whose images lie 15.7 Å apart, and corrected them likewise. That changed their energies by +0.01 eV at +1, +0.03 eV at 0 and −0.02 eV at −1. In that cell they and the perfect crystal were last relaxed with four k-points in place of one, which by itself changed their energies by up to 0.05 eV. DD-RSH-CAM wasn't run in that cell, and its energies at those charges are given the same changes. Any other charge takes the change of the nearest one that was repeated, or of that one's earlier structure where the larger cell chose another.", "As the Fermi level rises through the gap, the defect's charge goes from +1 to −1. (+1/−1) lies 1.02 eV above the valence-band top and 1.13 eV below the conduction-band bottom. It takes more than one electron at once (negative U), and there the charge 0 lies 0.31 eV higher.", "Counting from the valence-band top, the study from r²SCAN+rVV10's energies, in HSE06's gap of 2.0 eV, has (+1/−1) at 0.84 eV. That puts (+1/−1) 1.15 eV below HSE06's conduction-band bottom.", "At a charge of −1, it has 8 Se at 3.10 to 3.64 Å and 1 As at 3.37 Å, where As had 5 Se at 2.39 to 3.56 Å and 1 As at 3.35 Å, and lies 0.8 Å off the site. At a charge of +1, it has 8 Se at 3.17 to 3.81 Å and 1 As at 3.37 Å, where As had 5 Se at 2.39 to 3.56 Å and 1 As at 3.35 Å, and lies 1.0 Å off the site, and one Se atom has moved 1.3 Å away from the defect's site, and two Se have formed a bond of 2.36 Å.", "The defect's own relaxation in DD-RSH-CAM gained 0.04 eV at +1, 0.03 eV at 0 and 0.02 eV at −1.", "The following capture's numbers are only for information, and aren't settled, since one of its two states isn't counted as stable. At a charge of 0 the defect can capture an electron from the conduction-band bottom, which frees 1.44 eV. The atoms then move, by 10.9 amu^½ Å in mass-weighted distance, and give 0.90 eV to phonons, so the emission peaks at 0.54 eV. Of that relaxation, 0.06 eV is the correction for the cell's size, mostly for the ions' polarisation beyond it. The motion and its forces are only those within the cell. By the forces that set off that motion, the phonons' mean energy is 14 meV, and so the Huang–Rhys factor is 64. That makes the band 0.26 eV wide at half its height in the cold, and 0.51 eV at 300 K. The two states' parabolas cross 0.08 eV up, which is the classical barrier to capture without light. Any error in DD-RSH-CAM's gap passes into these energies. This capture is at the level (0/−1), 0.71 eV above the valence-band top and 1.44 eV below the conduction-band bottom. That isn't among the levels above, since the state at a charge of 0 misses being stable by 0.31 eV where it comes nearest. In that state, with one unpaired electron and 81% of the atoms' spin on two Se, it has 8 Se at 3.10 to 3.59 Å and 1 As at 3.29 Å, where As had 4 Se at 2.39 to 3.30 Å and 1 As at 3.35 Å, and lies 1.1 Å off the site."]}, "run_times": ["HSE06 single point, with a search for lower states, in our DFT code, 2 runs (60 atoms): 222 to 240 s each on 8 vCPUs (AMD EPYC, Intel Xeon).", "HSE06 relaxation, with a search for lower states, in our DFT code (60 atoms): 16 s on one H200.", "HSE06 band edges of the host in our DFT code (20 atoms): 18 s on 16 vCPUs (AMD EPYC).", "HSE06 relaxation of the host's own cell in our DFT code (20 atoms): 133 s on 8 vCPUs (Intel Xeon).", "HSE06 band edges of the host in our DFT code (20 atoms): 52 s on 8 vCPUs (AMD EPYC).", "HSE06 relaxation, with a search for lower states, in our DFT code, 3 runs (60 atoms): 376 to 830 s each on 8 vCPUs (AMD EPYC, Intel Xeon).", "DD-RSH-CAM single point, with a search for lower states, in our DFT code, 2 runs (60 atoms): 163 to 384 s each on 8 vCPUs (AMD EPYC).", "DD-RSH-CAM relaxation, with a search for lower states, in our DFT code, 4 runs (60 atoms): 313 to 1,291 s each on 8 vCPUs (AMD EPYC, Intel Xeon).", "DD-RSH-CAM band edges of the host in our DFT code (20 atoms): 24 s on 16 vCPUs (AMD EPYC).", "DD-RSH-CAM relaxation of the host's own cell in our DFT code (20 atoms): 84 s on 8 vCPUs (AMD EPYC).", "DD-RSH-CAM band edges of the host in our DFT code (20 atoms): 127 s on 8 vCPUs (Intel Xeon).", "HSE06 single point of a reference in our DFT code, 2 runs (1 to 2 atoms): 9 to 28 s each on 8 vCPUs (AMD EPYC).", "r²SCAN+rVV10 single point, with a search for lower states, in our DFT code, 3 runs (60 atoms): 83 to 175 s each on 8 vCPUs (AMD EPYC, Intel Xeon).", "r²SCAN+rVV10 single point of a reference in our DFT code, 2 runs (1 to 2 atoms): 5 to 7 s each on 8 vCPUs (Intel Xeon).", "G₀W₀ of the host in our DFT code (20 atoms): 68 s on 16 vCPUs (Intel Xeon).", "G₀W₀ of a doped supercell in our DFT code, 2 runs (60 atoms): 129 to 153 s each on 16 vCPUs (AMD EPYC)."]}